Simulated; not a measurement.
{"formula": "CoF2", "space_group": "Fm-3m", "property": "band gap", "method": {"name": "HSE06, without phonons or spin–orbit coupling", "program": "dft", "known_error": "In our tests on 44 magnetic insulators of 3d metals, HSE06 missed the measured gap, mostly an edge of absorption, by 0.7 eV on average, and was usually too wide."}, "notes": ["Whether the gap is direct is judged in the zone of the magnetic cell, which is 4 times as large as the crystal's primitive cell and folds its bands.", "Excitations within a partly filled d shell can absorb light far below this gap.", "The remaining notes are on the crystal's structure and ground state.", "r²SCAN+U can choose the wrong magnetic order, or give one to a crystal that really has none."], "caution": "The crystal's structure or ground state is in some doubt; see the notes after the results.", "structure": {"cell": {"a": 4.982}, "sites": [["Co", "4a", 0, 0, 0], ["F", "8c", 0.25, 0.25, 0.25]], "relaxed_in": "r²SCAN+U (U = 2.3 eV on Co)", "starting_structure": "a calculated one from the Materials Cloud three-dimensional crystals database, as copied in the data set Massive Atomic Diversity"}, "values": {"band_gap_eV": 5.66, "gap_type": "indirect", "least_direct_gap_eV": 5.78, "sizes_of_the_largest_moments_within_atomic_spheres_μB": {"Co": 2.72}}, "measured": ["Measured on CoF2 (rutile, P42/mnm): ordered moment 2.57 μB (powder, for Co, neutron diffraction).", "Measured on CoF2 (P42/mnm): ordered moment 2.57 μB (for Co, at a low temperature)."], "ground_state": {"method": "r²SCAN+U", "program": "dft", "energy_above_hull_meV_per_atom": 36, "band_gap_eV": 4.7, "magnetic_order": "antiferromagnetic"}, "notes_on_the_results": {"notes": ["The remaining notes are on the crystal's structure and ground state.", "The crystal lies 36 meV per atom above another structure of this formula, a measured one (COD 2103614) in space group P4_2/mnm."]}, "run_times": {"this_property": ["HSE06 single point with band energies (12 atoms, 75 k-points, bands at 5 k-points, spin-polarised): 26 s on 16 vCPUs (AMD EPYC)."]}}